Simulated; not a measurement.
{"formula": "Zr3CN2", "space_group": "P-3m1", "property": "plasma frequency and Fermi velocity", "method": {"name": "r²SCAN", "program": "The DFT code and BoltzTraP2 26.3.1", "known_error": "In our tests on 28 metals, its plasma frequencies missed the measured ones by 13% in the median and were mostly too high, most of all in the magnets Fe and FeSn, at 1.7 and 2.6 times the measured."}, "notes": ["BoltzTraP2 interpolated the bands from 2114 irreducible k-points. The sums over the Fermi surface are at 300 K, without spin–orbit coupling. The plasma frequency is Drude's, unscreened. All electrons are taken to have one mean free path λ, which isn't calculated. Correlations that make electrons heavier are left out."], "caution": "The crystal's structure or ground state is in some doubt; see the notes after the results.", "structure": {"cell": {"a": 3.274, "c": 8.022}, "sites": [["Zr", "1a", 0, 0, 0], ["Zr", "2d", "1/3", "2/3", 0.3354], ["C", "1b", 0, 0, 0.5], ["N", "2d", "1/3", "2/3", 0.8393]], "relaxed_in": "r²SCAN", "starting_structure": "a calculated one, made by putting other elements into a structure from the Materials Project or the Crystallography Open Database and relaxing it with the learned potential PET-OMat"}, "values": {"plasma_frequency_eV": 7.09, "rms_fermi_velocity_1e5_m_per_s": 9.02, "resistivity_times_mean_free_path_1e-16_ohm_m2": 9.15, "lowest_plasma_frequency_eV": 6.98, "highest_plasma_frequency_eV": 7.15, "resistivity_times_mean_free_path_along_best_axis_1e-16_ohm_m2": 9.07, "resistivity_times_mean_free_path_along_worst_axis_1e-16_ohm_m2": 9.32}, "ground_state": {"method": "r²SCAN", "program": "dft", "energy_above_hull_meV_per_atom": 14, "magnetic_order": "none"}, "notes_on_the_results": {"notes": ["The plasma frequency is 7.15 eV in the ab plane and 6.98 along c, with a root mean square of 7.09. On their own k-mesh, these sums have 0.29 states per eV and atom at the Fermi level.", "The resistivity times λ is 9.07 × 10⁻¹⁶ Ω m² in the ab plane and 9.32 along c, with a harmonic mean of 9.15.", "The remaining notes are on the crystal's structure and ground state.", "The crystal lies 14 meV per atom above another structure of this formula, one from Alexandria in space group Immm."]}, "run_times": {"this_property": ["r²SCAN single point with band energies, 5 runs (6 atoms, 576 k-points): from 10 s (bands at 119 k-points) to 14 s (bands at 320 k-points) on 4 vCPUs (AMD EPYC), summing to 61 s.", "r²SCAN single point with band energies, 2 runs (6 atoms, 576 k-points): 9 s (bands at 846 k-points) and 17 s (bands at 2,114 k-points) on 16 vCPUs (AMD EPYC).", "BoltzTraP2, band interpolation and Boltzmann transport, 4 runs (6 atoms, 3 bands): from 9 s (846 irreducible k-points) to 28 s (2,114 irreducible k-points) on 4 vCPUs (AMD EPYC), summing to 58 s.", "Together these used 15 vCPU-minutes."]}}